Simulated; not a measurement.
{"formula": "ZnNiSnO4", "space_group": "Imma", "property": "phonon spectrum", "method": {"name": "harmonic phonons by finite displacements in r²SCAN+U", "program": "The DFT code for the forces and phonopy 4.13 for the interpolation, with our own scripts for the force constants and sums", "known_error": "In our tests of r²SCAN on magnetic insulators, mostly with a U, the highest optical frequency at Γ, without any longitudinal shift, was typically 1% from the measured one and at worst 35% (17 crystals), and the entropy, which lacks the spins' part, up to 22% too low (4)."}, "notes": ["The force constants are from frozen waves at 5 distinct wavevectors, on a superlattice that is at least 11 Å across.", "The LO–TO splitting is from Born charges and ε∞ found by perturbation theory with PBEsol+U, on the crystal as relaxed in PBEsol+U, with a U of 6.2 eV on Ni, so the longitudinal modes and the highest frequency are less sure than the rest.", "The optical frequencies at Γ are without the shift of the longitudinal modes.", "The sums over the modes are given whether or not the crystal survives to each temperature, and leave out anharmonicity, thermal expansion and the spins' part.", "An instability between the calculated wavevectors could be missed, as could a weak one to a uniform strain.", "The Debye temperature is that of a Debye spectrum with the same mean frequency, and can lie far from the usual one, which rests on the sound waves.", "The dispersion's lines are in the reciprocal axes of the conventional cell, and run from Γ up to the wave that doubles the primitive cell. A point with * is interpolated, which is least sure for the lowest branches, and can make a real mode imaginary. At ζ = 0 the longitudinal modes have their shift for that direction.", "Wavevectors q are in the reciprocal axes of the conventional cell.", "The values leave out spin–orbit coupling.", "The remaining notes are on the crystal's structure and ground state.", "In our tests on oxides of divalent Mn or Ni, the gap in r²SCAN with a U was mostly too narrow, by up to 1.8 eV.", "r²SCAN+U can choose the wrong magnetic order, or give one to a crystal that really has none."], "structure": {"cell": {"a": 5.98, "b": 6.229, "c": 8.556}, "sites": [["Zn", "4e", 0, 0.25, 0.6385], ["Ni", "4c", 0.25, 0.25, 0.25], ["Sn", "4a", 0, 0, 0], ["O", "8h", 0, 0.0183, 0.2373], ["O", "8i", 0.2336, 0.25, 0.0042]], "relaxed_in": "r²SCAN+U (U = 2.4 eV on Ni)", "starting_structure": "a calculated one from the Alexandria database"}, "values": {"has_imaginary_modes": false, "highest_frequency_cm-1": 666, "optical_frequencies_at_gamma_cm-1": [116, 120, 135, 154, 163, 164, 167, 168, 173, 215, 219, 286, 290, 292, 309, 320, 347, 351, 368, 379, 388, 390, 393, 406, 411, 448, 449, 472, 481, 489, 513, 517, 521, 540, 566, 590, 613, 644, 655], "highest_longitudinal_frequency_at_gamma_cm-1": 666, "frequencies_at_zone_boundary_cm-1": {"q = (1/2, 0, 1/2)": [74, 82, 109, 127, 128, 146, 149, 163, 164, 180, 187, 190, 207, 232, 256, 268, 278, 322, 334, 357, 367, 371, 374, 380, 399, 404, 425, 459, 469, 472, 492, 507, 512, 516, 519, 526, 571, 592, 593, 599, 644, 660], "q = (0, 1/2, 1/2)": [83, 94, 99, 102, 126, 148, 155, 168, 180, 198, 198, 209, 215, 219, 235, 257, 268, 308, 321, 350, 356, 362, 369, 378, 424, 444, 444, 446, 470, 480, 485, 489, 500, 510, 525, 532, 543, 570, 633, 633, 639, 643], "q = (0, 0, 1)": [96, 108, 122, 127, 144, 147, 147, 161, 173, 189, 193, 209, 213, 220, 242, 245, 286, 291, 303, 342, 386, 390, 399, 401, 415, 418, 420, 455, 469, 469, 490, 493, 508, 512, 539, 542, 581, 587, 609, 613, 623, 643], "q = (1/2, 1/2, 0)": [105, 105, 112, 112, 153, 153, 163, 163, 178, 178, 199, 199, 222, 222, 240, 240, 287, 287, 337, 337, 374, 374, 384, 384, 414, 414, 453, 453, 471, 471, 498, 498, 506, 506, 547, 547, 566, 566, 619, 619, 631, 631]}, "dispersion_cm-1": {"(ζ, 0, 0)": {"ζ = 0": [0, 0, 0, 116, 120, 139, 154, 163, 164, 168, 173, 179, 215, 219, 290, 290, 292, 309, 320, 347, 351, 379, 388, 390, 393, 406, 411, 426, 448, 449, 472, 481, 489, 513, 521, 540, 566, 590, 613, 614, 644, 655], "ζ = 1/2*": [70, 92, 126, 128, 136, 139, 145, 150, 161, 175, 177, 199, 201, 238, 264, 264, 277, 319, 332, 356, 363, 370, 388, 394, 399, 405, 424, 452, 460, 475, 476, 502, 505, 523, 533, 535, 570, 585, 601, 623, 628, 651], "ζ = 1": [96, 108, 122, 127, 144, 147, 147, 161, 173, 189, 193, 209, 213, 220, 242, 245, 286, 291, 303, 342, 386, 390, 399, 401, 415, 418, 420, 455, 469, 469, 490, 493, 508, 512, 539, 542, 581, 587, 609, 613, 623, 643]}, "(0, ζ, 0)": {"ζ = 0": [0, 0, 0, 116, 122, 135, 154, 163, 164, 167, 168, 173, 215, 219, 286, 290, 294, 309, 320, 347, 351, 368, 379, 388, 390, 393, 411, 448, 449, 467, 481, 489, 513, 517, 521, 540, 566, 571, 613, 617, 644, 655], "ζ = 1/2*": [80, 99, 101, 127, 130, 150, 150, 170, 172, 178, 181, 207, 214, 229, 252, 259, 264, 307, 317, 343, 356, 371, 376, 388, 410, 436, 450, 451, 469, 475, 479, 498, 503, 505, 521, 533, 572, 582, 613, 629, 637, 643], "ζ = 1": [96, 108, 122, 127, 144, 147, 147, 161, 173, 189, 193, 209, 213, 220, 242, 245, 286, 291, 303, 342, 386, 390, 399, 401, 415, 418, 420, 455, 469, 469, 490, 493, 508, 512, 539, 542, 581, 587, 609, 613, 623, 643]}, "(0, 0, ζ)": {"ζ = 0": [0, 0, 0, 116, 120, 135, 154, 164, 167, 167, 168, 173, 215, 219, 286, 292, 295, 309, 320, 349, 351, 368, 379, 390, 393, 406, 411, 448, 449, 462, 472, 487, 489, 513, 517, 521, 540, 590, 613, 619, 655, 666], "ζ = 1/2*": [64, 70, 113, 127, 129, 131, 153, 154, 167, 168, 176, 188, 215, 225, 271, 273, 284, 305, 328, 335, 369, 377, 384, 397, 404, 410, 415, 456, 465, 471, 485, 487, 501, 515, 519, 526, 553, 583, 609, 615, 650, 656], "ζ = 1": [96, 108, 122, 127, 144, 147, 147, 161, 173, 189, 193, 209, 213, 220, 242, 245, 286, 291, 303, 342, 386, 390, 399, 401, 415, 418, 420, 455, 469, 469, 490, 493, 508, 512, 539, 542, 581, 587, 609, 613, 623, 643]}}, "density_of_states": {"bin_width_cm-1": 40, "percent_of_modes": [0, 1, 6, 11, 9, 7, 6, 4, 5, 9, 6, 8, 10, 6, 4, 6, 3]}, "mean_frequency_cm-1": 353, "mean_frequency_by_element_cm-1": {"Zn": 181, "Ni": 233, "Sn": 214, "O": 461}, "debye_temperature_of_the_mean_frequency_K": 677, "widest_gap_cm-1": 0, "zero_point_energy_meV_per_atom": 65.6, "vibrational_free_energy_meV_per_atom": {"50 K": 65, "100 K": 64, "200 K": 56, "298 K": 41, "600 K": -43, "1000 K": -210}, "vibrational_entropy_J_per_K_mol_atoms": {"50 K": 0.9, "100 K": 4.1, "200 K": 11.7, "298 K": 18.6, "600 K": 33.7, "1000 K": 45.9}, "isochoric_heat_capacity_J_per_K_mol_atoms": {"50 K": 2.4, "100 K": 7.3, "200 K": 15.1, "298 K": 19.2, "600 K": 23.2, "1000 K": 24.3}, "isochoric_specific_heat_at_298_K_J_per_g_K": 0.439, "mean_on_site_force_constant_N_per_m": {"Zn": 150, "Ni": 215, "Sn": 442, "O": 214}, "rms_displacement_along_one_axis_at_298_K_Å": {"Zn": 0.074, "Ni": 0.066, "Sn": 0.059, "O": 0.071}, "rms_displacement_along_one_axis_at_0_K_Å": {"Zn": 0.041, "Ni": 0.038, "Sn": 0.03, "O": 0.051}, "rms_displacement_by_axis_at_298_K_Å": {"Zn": {"a": 0.075, "b": 0.074, "c": 0.074}, "Ni": {"a": 0.066, "b": 0.067, "c": 0.065}, "Sn": {"a": 0.066, "b": 0.052, "c": 0.06}, "O": {"a": 0.072, "b": 0.069, "c": 0.071}}}, "ground_state": {"method": "r²SCAN+U", "program": "dft", "energy_above_hull_meV_per_atom": 7, "magnetic_order": "antiferromagnetic"}, "notes_on_the_results": {"notes": ["The zone's boundary is listed only where a wave doubles the cell. The softest mode there has 53% of its kinetic energy on Sn, 19% on Zn, 17% on O and 11% on Ni.", "The spectrum has no gap wider than 6 cm⁻¹.", "The forces are those of its calculated antiferromagnetic order at 0 K.", "The remaining notes are on the crystal's structure and ground state.", "The crystal lies 7 meV per atom above another structure of this formula, one built by analogy with a form of ZnNiGeO₄, in space group P4_122."]}, "run_times": {"this_property": ["r²SCAN+U single point, 65 runs (spin-polarised): from 23 s (28 atoms, 96 k-points) to 84 s (56 atoms, 48 k-points) on 16 vCPUs (AMD EPYC), summing to 57 min.", "PBEsol+U single point (28 atoms, 36 k-points, spin-polarised): 21 s on 4 vCPUs (AMD EPYC).", "PBEsol+U single point (28 atoms, 144 k-points, spin-polarised): 17 s on 16 vCPUs (AMD EPYC).", "PBEsol+U relaxation (28 atoms, 36 k-points, spin-polarised, 5 steps): 14 s on 16 vCPUs (AMD EPYC).", "PBEsol+U single point with band energies, 2 runs (28 atoms, 144 k-points, spin-polarised): 9 s (bands at 4 k-points) and 31 s (bands at 72 k-points) on 16 vCPUs (AMD EPYC).", "PBEsol+U DFPT permittivity and Born charges with their ground state (28 atoms, 72 k-points, further k-points of its own for the field's response, spin-polarised): 2.2 min on 16 vCPUs (AMD EPYC).", "phonopy, phonon spectrum and thermal properties from given force constants (14 atoms): 14 s on 4 vCPUs (Intel Xeon).", "phonopy, phonon density of states from given force constants (14 atoms): 6 s on 4 vCPUs (Intel Xeon).", "phonopy, phonon dispersion from given force constants (14 atoms): 2 s on 4 vCPUs (Intel Xeon).", "Together these used 16 vCPU-hours."]}}